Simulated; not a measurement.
{"material": "amorphous Hf₂Tb₂O₇ on monolayer MoS₂", "family": "amorphous insulators on monolayer channels", "design": {"channel": "MoS2", "host": "Hf", "guest": "Tb", "share": 0.5, "nitrogen": 0}, "what": "one periodic stack of partly crystallised Hf₂Tb₂O₇ and monolayer MoS₂, with two interfaces", "formula": "Hf20Mo12Tb20H8O74S24", "method": "A stack is periodic, with one perfect trigonal prismatic sheet of 12 formula units between the two faces of a film of the insulator. The film was melted and quenched alone by the learned potential PET-MAD, with every mass set to 25 u, and four hydrogens on each face, which extra anions balance (two H₂O in an oxide). Restraints kept it within 21 Å, the anions apart, and each hydrogen on an anion near its face. That potential, with D3's dispersion, laid the sheet on the film and set the stack's height. Then r²SCAN+rVV10 relaxed its atoms for up to about eight steps at Γ, and r²SCAN at one other k-point lined up the sheet and the film's middle by the potentials at their atoms. The insulator's edges are medians over 6 cells of the glass alone, which PET-MAD quenched and r²SCAN relaxed. They are from PBE0 with 1/ε∞ of exact exchange, in one snapshot of PET-MAD's zero-point and 300 K vibrations. The sheet is cut from the 2H crystal, as r²SCAN+rVV10 relaxes that. Its edges are the free sheet's in HSE06, each moved as spin–orbit coupling moves r²SCAN's. The code is our DFT code, but for the crystal, the spin–orbit shifts and the glass's ε∞, which are VASP's.", "check_against_measurements": {"summary": "This method failed its check, against 20 barriers for holes by photoemission on MoS₂ and WS₂ of one or more layers. A change of insulator was 1.31 eV off (root mean square), where 0.5 was allowed and predicting no change gives 1.28. The values were 1.0 eV off, and the worst, one each of TiO₂ and ZnO, 2.5 eV. Three changes of channel on silica were 0.95 eV off, against 0.57. Six conduction edges by internal photoemission were from 0.4 eV too low to 1.4 eV too high. These figures are from before hydrogen was tethered to the anions in the melt. The channel's gap, which the barrier for electrons subtracts, is unchecked, as are the density, the permittivity and the bonds.", "properties": {}}, "known_limit": "Where our DFT code holds a lanthanide's 4f shell in the core, it uses pslibrary's PAW files with an added f projector. That projector was set by agreement with VASP, so a repeat in VASP isn't wholly independent.", "caveats": ["The barriers rest on the dipoles of the film's faces, which the potential and the assumed amount of hydrogen set, and the standard errors leave that out. The potential feels no long-range field, and nothing keeps a film unpolarised. So a stack's barriers are for the film's middle, between faces whose own can differ by 2 eV. An insulator that is grown on a sheet may meet it quite differently, and its screening of the sheet's gap isn't included.", "A stack has a gap if r²SCAN gives it over 0.3 eV at its one k-point. The others are averaged in, and the mean is unsound if they are the majority.", "The learned potential treated Tb as Y. DFT has Tb with its 4f shell in the core, so the edges leave out any 4f levels.", "By our own rule, a cell is partly crystallised if its cations' strongest Bragg peak is over half a perfect crystal's. Glassy ones have 0.15 to 0.4 of it, and some lie between.", "The hybrid's gaps of these glasses can miss those of real films by about 2 eV either way. Silica's is 9.9 eV against a measured 8.9 (Afanas'ev and Stesmans, 2000).", "The quick quench leaves defects in some films, such as molecules of water, or silicon with under four anions."], "against_photoemission": "This very pair wasn't compared. In the check's Hf₀.₆₄Al₀.₃₆O₁.₈₂ on multilayer MoS₂, the barrier for holes is 0.34 eV below one group's measured value. In the check's HfO₂ on multilayer MoS₂, the barrier for holes is 0.19 eV above the median of 2 series of measurements (whose values span 0.2 eV). This design may miss by another amount.", "this_stack": {"electron_barrier_ev": 3.202, "hole_barrier_ev": 0.721, "r2scan_gap_at_one_k_point_ev": 1.703}, "mean_of_all_stacks": {"electron_barrier_ev": 3.179, "hole_barrier_ev": 0.745, "percent_with_a_gap": 100.0}, "partly_crystallised": true, "strongest_bragg_peak_of_the_cations": 0.628, "closest_pair_across_without_hydrogen": {"atoms": "S–O", "angstrom": 2.64}, "hydrogens_on_no_anion": 0, "oxygens_with_two_or_more_hydrogens": 0, "quench_ps": 14.4, "structure_from_learned_potential": {"lattice_angstrom": [[11.0, 0.0, 0.0], [-5.5, 9.526, 0.0], [0.0, 0.0, 23.546]], "sites_fractional": [["Mo", 0.1676, 0.6751, 0.0609], ["S", 0.8369, 0.3437, 0.9952], ["S", 0.8339, 0.3413, 0.1262], ["Mo", 0.3349, 0.0084, 0.061], ["S", 0.0022, 0.676, 0.994], ["S", 0.0018, 0.6787, 0.1257], ["Mo", 0.169, 0.1764, 0.0615], ["S", 0.8333, 0.8411, 0.9948], ["S", 0.8364, 0.8429, 0.1269], ["Mo", 0.336, 0.5102, 0.0626], ["S", 0.0014, 0.1755, 0.9955], ["S", 0.0009, 0.175, 0.1273], ["Mo", 0.5027, 0.8416, 0.0617], ["S", 0.1699, 0.5085, 0.9953], ["S", 0.1669, 0.5093, 0.1277], ["Mo", 0.5029, 0.3434, 0.0623], ["S", 0.1686, 0.0101, 0.9946], ["S", 0.1677, 0.0081, 0.1267], ["Mo", 0.6684, 0.6753, 0.0618], ["S", 0.3386, 0.3465, 0.9974], ["S", 0.3353, 0.3424, 0.1282], ["Mo", 0.8346, 0.0078, 0.061], ["S", 0.5016, 0.6747, 0.9961], ["S", 0.5032, 0.6769, 0.1282], ["Mo", 0.668, 0.1746, 0.0605], ["S", 0.3362, 0.8405, 0.9958], ["S", 0.3347, 0.8421, 0.1271], ["Mo", 0.835, 0.5099, 0.0608], ["S", 0.5005, 0.1768, 0.9956], ["S", 0.502, 0.1747, 0.1271], ["Mo", 0.0013, 0.8428, 0.0599], ["S", 0.6673, 0.5088, 0.9955], ["S", 0.6701, 0.5098, 0.128], ["Mo", 0.0021, 0.342, 0.0612], ["S", 0.6677, 0.0073, 0.9951], ["S", 0.6691, 0.0094, 0.1271], ["O", 0.0767, 0.4662, 0.8254], ["O", 0.7923, 0.3187, 0.3008], ["O", 0.2899, 0.205, 0.7768], ["O", 0.0279, 0.1428, 0.7933], ["O", 0.348, 0.1186, 0.5602], ["O", 0.4067, 0.7694, 0.8161], ["Tb", 0.3708, 0.4847, 0.4842], ["O", 0.2181, 0.2366, 0.8824], ["O", 0.5903, 0.5523, 0.4201], ["Tb", 0.4412, 0.9665, 0.5802], ["O", 0.0049, 0.7944, 0.3506], ["O", 0.3954, 0.5132, 0.7589], ["Tb", 0.5039, 0.3158, 0.7421], ["O", 0.744, 0.0077, 0.8515], ["O", 0.9491, 0.5343, 0.6107], ["Tb", 0.8588, 0.0437, 0.6026], ["O", 0.4726, 0.3242, 0.316], ["O", 0.4615, 0.7082, 0.3115], ["O", 0.1486, 0.9624, 0.4861], ["O", 0.354, 0.7506, 0.5377], ["Tb", 0.1335, 0.1486, 0.7073], ["Tb", 0.5623, 0.7205, 0.5943], ["O", 0.3445, 0.0979, 0.3831], ["O", 0.6301, 0.1559, 0.5529], ["Hf", 0.1491, 0.6194, 0.5665], ["O", 0.1831, 0.5176, 0.6273], ["Tb", 0.8367, 0.3926, 0.8222], ["O", 0.7952, 0.9888, 0.4968], ["O", 0.3057, 0.6045, 0.4157], ["Hf", 0.8414, 0.6549, 0.6194], ["Hf", 0.6123, 0.9131, 0.3337], ["O", 0.7237, 0.803, 0.3591], ["Hf", 0.9167, 0.238, 0.3419], ["O", 0.895, 0.0228, 0.6939], ["Tb", 0.5556, 0.5616, 0.3302], ["Tb", 0.9401, 0.5753, 0.3169], ["O", 0.6321, 0.9417, 0.6114], ["Hf", 0.1315, 0.98, 0.5738], ["Tb", 0.5712, 0.2041, 0.3413], ["Hf", 0.3839, 0.1547, 0.4694], ["Hf", 0.3685, 0.7961, 0.4527], ["O", 0.6976, 0.7509, 0.771], ["O", 0.4435, 0.0003, 0.478], ["O", 0.6722, 0.2208, 0.8763], ["Hf", 0.2122, 0.8548, 0.6916], ["O", 0.0418, 0.4577, 0.368], ["Hf", 0.7176, 0.799, 0.449], ["O", 0.7115, 0.119, 0.372], ["O", 0.4762, 0.9818, 0.3107], ["O", 0.564, 0.8733, 0.4186], ["Tb", 0.6954, 0.1248, 0.4667], ["O", 0.3046, 0.9418, 0.8725], ["O", 0.4488, 0.6925, 0.6752], ["O", 0.3945, 0.4919, 0.5832], ["O", 0.0707, 0.3715, 0.2792], ["O", 0.4132, 0.9674, 0.672], ["O", 0.9509, 0.6296, 0.8275], ["Tb", 0.1954, 0.3609, 0.8105], ["O", 0.8236, 0.7016, 0.4784], ["O", 0.595, 0.267, 0.4327], ["Hf", 0.2475, 0.5649, 0.3312], ["O", 0.1508, 0.043, 0.3009], ["O", 0.3586, 0.3148, 0.6704], ["O", 0.9439, 0.8815, 0.8093], ["O", 0.697, 0.4769, 0.7821], ["Tb", 0.2447, 0.9011, 0.3245], ["O", 0.0718, 0.1247, 0.5607], ["O", 0.826, 0.366, 0.499], ["O", 0.1426, 0.3527, 0.7126], ["O", 0.2626, 0.2514, 0.4384], ["O", 0.8335, 0.299, 0.7435], ["O", 0.5566, 0.6946, 0.5025], ["Tb", 0.167, 0.0339, 0.8342], ["O", 0.6312, 0.3037, 0.6507], ["Hf", 0.9472, 0.9523, 0.3356], ["O", 0.6363, 0.9524, 0.7538], ["O", 0.9306, 0.248, 0.4342], ["O", 0.1744, 0.6859, 0.2962], ["Tb", 0.4912, 0.3551, 0.595], ["O", 0.8742, 0.5427, 0.4127], ["Hf", 0.8435, 0.6814, 0.7744], ["O", 0.9424, 0.9292, 0.421], ["Tb", 0.5352, 0.0096, 0.8304], ["O", 0.6518, 0.6069, 0.6402], ["O", 0.4833, 0.3592, 0.5016], ["O", 0.9114, 0.5128, 0.2277], ["Hf", 0.7739, 0.336, 0.5851], ["O", 0.5434, 0.1514, 0.767], ["O", 0.1439, 0.4662, 0.5087], ["Hf", 0.2719, 0.2254, 0.3483], ["O", 0.1632, 0.6623, 0.7231], ["O", 0.1576, 0.9962, 0.6592], ["Hf", 0.8369, 0.9773, 0.7781], ["O", 0.0494, 0.1595, 0.3627], ["Tb", 0.6551, 0.1196, 0.6958], ["O", 0.7182, 0.4891, 0.5574], ["O", 0.8239, 0.0306, 0.3002], ["O", 0.3137, 0.4252, 0.3334], ["O", 0.1988, 0.9001, 0.7711], ["O", 0.1808, 0.8124, 0.5979], ["Hf", 0.5087, 0.7276, 0.7565], ["O", 0.9266, 0.6989, 0.6976], ["Hf", 0.6977, 0.4771, 0.4679], ["O", 0.0626, 0.6539, 0.4943], ["Tb", 0.0322, 0.1289, 0.4666], ["O", 0.2179, 0.8047, 0.4088], ["Hf", 0.3222, 0.4806, 0.6695], ["O", 0.7494, 0.5982, 0.2851], ["Hf", 0.0193, 0.7802, 0.4399], ["Hf", 0.0029, 0.4616, 0.4523], ["Tb", 0.1763, 0.7019, 0.8156], ["O", 0.8642, 0.2446, 0.6283], ["Tb", 0.0098, 0.4439, 0.6921], ["O", 0.9119, 0.8443, 0.5879], ["H", 0.0705, 0.3508, 0.2395], ["H", 0.827, 0.3655, 0.2627], ["H", 0.7479, 0.5694, 0.2462], ["H", 0.0014, 0.5334, 0.2133], ["H", 0.3097, 0.9383, 0.9134], ["H", 0.6772, 0.226, 0.917], ["H", 0.1964, 0.2418, 0.9214], ["H", 0.7967, 0.0456, 0.8858]]}, "structure_after_r2scan": {"lattice_angstrom": [[11.0, 0.0, 0.0], [-5.5, 9.526, 0.0], [0.0, 0.0, 23.546]], "sites_fractional": [["Mo", 0.1867, 0.6782, 0.0685], ["S", 0.8555, 0.3453, 0.0016], ["S", 0.8517, 0.3417, 0.1327], ["Mo", 0.3533, 0.0109, 0.0685], ["S", 0.0213, 0.6785, 0.0013], ["S", 0.0204, 0.6796, 0.134], ["Mo", 0.1882, 0.1787, 0.0692], ["S", 0.8526, 0.844, 0.0022], ["S", 0.8547, 0.8447, 0.1351], ["Mo", 0.3543, 0.5116, 0.0697], ["S", 0.0204, 0.1774, 0.0029], ["S", 0.0204, 0.1778, 0.1353], ["Mo", 0.5208, 0.8441, 0.069], ["S", 0.1885, 0.5114, 0.0026], ["S", 0.1857, 0.5117, 0.1354], ["Mo", 0.521, 0.3447, 0.0693], ["S", 0.1872, 0.0129, 0.0019], ["S", 0.187, 0.0105, 0.135], ["Mo", 0.6874, 0.6776, 0.069], ["S", 0.3556, 0.3465, 0.0035], ["S", 0.3545, 0.3446, 0.1361], ["Mo", 0.8533, 0.0106, 0.0688], ["S", 0.5202, 0.6769, 0.0029], ["S", 0.5215, 0.6784, 0.1359], ["Mo", 0.6864, 0.1766, 0.0672], ["S", 0.3544, 0.8439, 0.0026], ["S", 0.3535, 0.8446, 0.1351], ["Mo", 0.8548, 0.5117, 0.0679], ["S", 0.5184, 0.1777, 0.0022], ["S", 0.521, 0.1769, 0.1348], ["Mo", 0.0208, 0.8452, 0.0677], ["S", 0.6867, 0.511, 0.0023], ["S", 0.6895, 0.511, 0.135], ["Mo", 0.0207, 0.3444, 0.0685], ["S", 0.6866, 0.0091, 0.0019], ["S", 0.6871, 0.012, 0.135], ["O", 0.0714, 0.4714, 0.821], ["O", 0.7834, 0.3126, 0.2995], ["O", 0.2891, 0.2148, 0.7773], ["O", 0.0266, 0.1457, 0.7925], ["O", 0.3382, 0.1173, 0.5564], ["O", 0.405, 0.7738, 0.813], ["Tb", 0.357, 0.4786, 0.4828], ["O", 0.2101, 0.2439, 0.8849], ["O", 0.5891, 0.5503, 0.4149], ["Tb", 0.4342, 0.9647, 0.5778], ["O", 0.9969, 0.7924, 0.3465], ["O", 0.3972, 0.5184, 0.7553], ["Tb", 0.5031, 0.3278, 0.74], ["O", 0.7408, 0.0113, 0.851], ["O", 0.9457, 0.538, 0.6091], ["Tb", 0.856, 0.047, 0.6023], ["O", 0.4624, 0.319, 0.3118], ["O", 0.4496, 0.7026, 0.3094], ["O", 0.137, 0.9595, 0.4829], ["O", 0.35, 0.747, 0.535], ["Tb", 0.1325, 0.1519, 0.7063], ["Tb", 0.5603, 0.7222, 0.5895], ["O", 0.337, 0.0942, 0.3802], ["O", 0.6152, 0.1668, 0.5512], ["Hf", 0.1435, 0.6191, 0.5645], ["O", 0.1787, 0.5193, 0.6256], ["Tb", 0.8293, 0.3975, 0.8209], ["O", 0.7849, 0.982, 0.4928], ["O", 0.286, 0.5967, 0.4141], ["Hf", 0.8326, 0.6537, 0.6189], ["Hf", 0.6031, 0.9085, 0.3309], ["O", 0.7155, 0.7991, 0.3543], ["Hf", 0.9071, 0.2321, 0.3406], ["O", 0.892, 0.0266, 0.6931], ["Tb", 0.547, 0.557, 0.3256], ["Tb", 0.9319, 0.5728, 0.3157], ["O", 0.6263, 0.9458, 0.6063], ["Hf", 0.1233, 0.9774, 0.5708], ["Tb", 0.5632, 0.1998, 0.3387], ["Hf", 0.3799, 0.1546, 0.4666], ["Hf", 0.3568, 0.7926, 0.45], ["O", 0.695, 0.7575, 0.7675], ["O", 0.4361, 0.9968, 0.4752], ["O", 0.6759, 0.2222, 0.8789], ["Hf", 0.2082, 0.8612, 0.6892], ["O", 0.0309, 0.4523, 0.364], ["Hf", 0.7081, 0.7928, 0.4444], ["O", 0.7023, 0.11, 0.3709], ["O", 0.4698, 0.9788, 0.3061], ["O", 0.5495, 0.8616, 0.4149], ["Tb", 0.6892, 0.1247, 0.4661], ["O", 0.3029, 0.946, 0.8714], ["O", 0.4455, 0.6976, 0.6712], ["O", 0.3884, 0.4903, 0.5806], ["O", 0.0623, 0.3603, 0.2755], ["O", 0.409, 0.9757, 0.6705], ["O", 0.9482, 0.6357, 0.8261], ["Tb", 0.1958, 0.3686, 0.8084], ["O", 0.8178, 0.6996, 0.4754], ["O", 0.5901, 0.2643, 0.4303], ["Hf", 0.2378, 0.559, 0.329], ["O", 0.1431, 0.0416, 0.2966], ["O", 0.352, 0.3152, 0.6682], ["O", 0.9382, 0.8861, 0.8097], ["O", 0.6944, 0.485, 0.7826], ["Tb", 0.2377, 0.8988, 0.3187], ["O", 0.0649, 0.1226, 0.5581], ["O", 0.8242, 0.3665, 0.4974], ["O", 0.1413, 0.3579, 0.7115], ["O", 0.2561, 0.2484, 0.4357], ["O", 0.8305, 0.2999, 0.7434], ["O", 0.5487, 0.685, 0.4979], ["Tb", 0.162, 0.0408, 0.8337], ["O", 0.6336, 0.3156, 0.6508], ["Hf", 0.9383, 0.9488, 0.3316], ["O", 0.6328, 0.9586, 0.7521], ["O", 0.9236, 0.246, 0.4319], ["O", 0.1632, 0.6783, 0.2925], ["Tb", 0.4842, 0.3493, 0.5922], ["O", 0.8718, 0.5422, 0.4109], ["Hf", 0.841, 0.6883, 0.7735], ["O", 0.932, 0.9232, 0.4165], ["Tb", 0.5335, 0.0156, 0.8281], ["O", 0.643, 0.6046, 0.6395], ["O", 0.4789, 0.3594, 0.498], ["O", 0.9047, 0.4953, 0.2256], ["Hf", 0.7706, 0.3407, 0.5832], ["O", 0.5434, 0.1628, 0.7667], ["O", 0.135, 0.4615, 0.5085], ["Hf", 0.2637, 0.221, 0.3458], ["O", 0.1636, 0.6705, 0.7208], ["O", 0.1497, 0.9971, 0.6557], ["Hf", 0.833, 0.9821, 0.7769], ["O", 0.0407, 0.1544, 0.3601], ["Tb", 0.6518, 0.1273, 0.6935], ["O", 0.7133, 0.4915, 0.555], ["O", 0.815, 0.0276, 0.2966], ["O", 0.3044, 0.4202, 0.3309], ["O", 0.1937, 0.9089, 0.7686], ["O", 0.1794, 0.8149, 0.5955], ["Hf", 0.5059, 0.7334, 0.7525], ["O", 0.922, 0.7001, 0.6966], ["Hf", 0.6924, 0.4769, 0.4658], ["O", 0.0642, 0.6563, 0.4906], ["Tb", 0.0226, 0.1211, 0.4638], ["O", 0.2106, 0.8048, 0.4039], ["Hf", 0.3198, 0.4844, 0.6663], ["O", 0.7434, 0.5931, 0.2803], ["Hf", 0.013, 0.7786, 0.436], ["Hf", 0.0005, 0.4604, 0.4496], ["Tb", 0.1745, 0.7085, 0.813], ["O", 0.8568, 0.2462, 0.6268], ["Tb", 0.0076, 0.4505, 0.692], ["O", 0.9021, 0.8415, 0.5864], ["H", 0.0884, 0.3167, 0.2461], ["H", 0.8232, 0.3625, 0.2623], ["H", 0.7399, 0.5562, 0.2427], ["H", 0.9902, 0.4931, 0.2195], ["H", 0.3138, 0.9464, 0.9121], ["H", 0.7053, 0.2117, 0.9161], ["H", 0.1628, 0.2393, 0.9199], ["H", 0.795, 0.0547, 0.8844]]}, "definitions": "The barrier for holes is the channel's valence edge less the insulator's, and that for electrons is the insulator's conduction edge less the channel's. By our own rule, the glass's valence edge passes over one filled level for every 20 anions, which in oxides usually puts it 0.2 to 0.7 eV under the highest, and with nitrogen can put it further. Its conduction edge passes over up to as many empty levels that are spread over fewer than ten atoms.", "run_times": ["r²SCAN and HSE06 on the channel in our DFT code, 2 runs (3 to 12 atoms): 8 to 30 s each on 16 vCPUs (AMD EPYC, Intel Xeon).", "melt, quench and vibrations of the glass with PET-MAD, 6 runs (99 atoms): 1,661 to 1,949 s each on 4 vCPUs (AMD EPYC).", "r²SCAN relaxation of the glass in our DFT code, 6 runs (99 atoms): 117 to 983 s each on 16 vCPUs (AMD EPYC, Intel Xeon).", "levels of the glass in our DFT code, once with HSE06 and twice with dielectric-dependent PBE0, 6 runs (99 atoms): 325 to 671 s each on 16 vCPUs (AMD EPYC, Intel Xeon).", "melt and quench of the film with PET-MAD, 16 runs (122 atoms): 697 to 2,411 s each on 4 vCPUs (AMD EPYC, Intel Xeon).", "relaxation of the sheet on the film with PET-MAD and D3, 16 runs (158 atoms): 283 to 1,664 s each on 4 vCPUs (AMD EPYC, Intel Xeon).", "r²SCAN+rVV10 relaxation of the stack in our DFT code, 16 runs (158 atoms): 76 to 209 s each on 16 vCPUs (AMD EPYC)."]}